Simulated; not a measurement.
{"material": "amorphous Si₅₆H₂₇C₁₇ at 2.148 g/cm³", "family": "covalent amorphous films", "design": {"base": "Si", "second": "C", "second_percent": 17, "third": "H", "third_percent": 27, "fourth": null, "fourth_percent": 0, "packing": 95}, "nominal_atomic_percent": {"C": 17.0, "H": 27.0, "Si": 56.0}, "method": "One cell of this glass, which learned potentials quenched from the melt and DFT then relaxed. One cell's values scatter about the glass's. Springs hindered gas molecules from forming while it was hot, and where there is Si they also hinder any O from bonding to C or H. The density is an input. So fast a quench leaves far more dangling bonds than a real film has, and the composition may really crystallise or unmix. VASP then calculated the cells in r²SCAN+rVV10 at one k-point, without spin. A cell counts as relaxed if no force is over 0.15 eV/Å. A learned potential proposes how the ions follow a strain or a field, and directions in which it slides are pinned. That can leave one cell's modulus a fifth too high. The moduli are Voigt's averages, an upper bound. Neighbours are counted within 0.4 Å of the sum of their covalent radii but not across four-membered rings, and their means are over the atoms other than hydrogen. The mean bond length averages each kind of bond's median, and leaves out bonds to hydrogen. The formation energy is from the elements' crystals and molecules, whose runs had their own cutoff and k-meshes, with no correction. The electrons' responses are plain r²SCAN's. The spectrum is of independent electrons on a finer mesh, with the empty bands raised by HSE06's shift. The index is at 633 nm, from ε∞ in a finite field, with that spectrum's dispersion. A defect's absorption can pull a cell's index below √ε∞.", "check_against_measurements": {"summary": "Against measurements on deposited films, at their measured densities, this method's mean error, and its root-mean-square error in a change, were: Young's modulus 15% high and 31% (9 cases, and 4 with no value); index 31% high and 76% (10 cases, and 7 with no value); dielectric constant κ 4% low and 23% (13 cases, and 1 with no value). Over amorphous materials of all sorts, they were 1% high and 2% for 50 bond lengths, and 1% high and 13% for 53 coordination numbers. The index did no better than predicting no change. No formation energy or thermal conductivity was compared.", "properties": {"Young's modulus": {"bar": "missed, with an error in a change of 31%, against a bar of 22% and 143% for predicting no change", "least_change_taken_as_resolved": "37%"}, "dielectric constant κ": {"bar": "missed, with an error in a change of 23%, against a bar of 15% and 40% for predicting no change", "least_change_taken_as_resolved": "27%"}, "mean bond length": {"bar": "missed, with an error in a change of 2.7% among films, against a bar of 2% and 22% for predicting no change", "least_change_taken_as_resolved": "4%"}, "mean coordination number": {"bar": "missed, with an error in a change of 13% (15% among films), against a bar of 10% and 69% for predicting no change", "least_change_taken_as_resolved": "17%"}}, "failed": {"refractive index": "an error in a change of 76%, against a bar of 3.5% and 18% for predicting no change"}}, "atoms_in_the_cell": {"C": 21, "H": 32, "Si": 67}, "density_g_per_cm3": 2.148, "youngs_modulus_gpa": 103.45, "mean_coordination": 3.977, "mean_bond_length_angstrom": 2.201, "formation_energy_ev_per_atom": 0.149, "pressure_gpa": 0.36, "bulk_modulus_gpa": 67.792, "shear_modulus_gpa": 41.524, "failures": [], "structure_from_the_learned_potential": {"cubic_cell_side_angstrom": 11.875, "positions_angstrom": {"C": [[3.159, 5.075, 9.014], [4.007, 5.385, 7.765], [6.629, 10.502, 11.173], [1.934, 6.278, 11.381], [1.541, 8.598, 4.859], [6.401, 6.522, 4.452], [1.508, 9.963, 10.518], [0.506, 4.11, 1.131], [2.333, 1.197, 10.991], [1.617, 9.555, 1.733], [0.129, 9.732, 1.508], [3.175, 5.835, 4.823], [2.971, 8.064, 8.854], [3.985, 7.969, 2.837], [2.649, 6.234, 0.65], [5.121, 7.639, 11.678], [0.917, 6.752, 2.998], [5.409, 5.388, 1.811], [4.41, 8.272, 6.033], [10.313, 0.746, 0.37], [6.482, 11.119, 9.756]], "H": [[9.658, 1.067, 11.445], [11.588, 8.836, 1.049], [3.767, 4.875, 9.909], [10.298, 1.478, 1.175], [7.574, 10.852, 11.607], [1.191, 9.064, 11.043], [2.165, 2.253, 10.765], [8.984, 0.186, 9.871], [11.453, 9.909, 2.433], [4.322, 8.153, 11.138], [2.123, 10.505, 1.923], [1.634, 0.899, 11.772], [0.534, 0.856, 2.063], [11.479, 4.508, 0.664], [11.625, 3.951, 10.365], [10.642, 9.328, 10.703], [2.563, 4.161, 8.894], [1.092, 3.624, 0.35], [11.325, 0.653, 11.856], [2.443, 10.307, 10.963], [9.442, 0.148, 2.875], [0.937, 5.832, 11.475], [9.968, 11.662, 0.749], [0.191, 3.333, 1.826], [0.748, 10.723, 10.667], [2.094, 9.158, 0.838], [0.907, 11.021, 3.725], [11.756, 0.336, 9.508], [2.138, 0.626, 10.087], [5.838, 10.488, 9.131], [11.791, 10.558, 0.839], [3.587, 8.481, 9.658]], "Si": [[8.027, 1.401, 7.259], [2.768, 4.422, 3.639], [9.88, 7.467, 4.8], [8.12, 11.463, 8.823], [9.783, 6.914, 0.8], [4.976, 9.669, 2.551], [8.247, 5.571, 11.389], [6.906, 2.834, 8.798], [0.735, 5.102, 6.432], [7.887, 7.995, 1.569], [9.321, 5.387, 5.839], [7.208, 1.099, 5.076], [11.791, 1.683, 5.121], [9.367, 9.808, 7.673], [4.3, 6.839, 1.305], [4.516, 1.842, 1.847], [2.982, 9.524, 5.626], [4.409, 0.677, 7.51], [10.339, 7.871, 10.631], [6.628, 0.839, 1.864], [6.694, 3.21, 4.172], [8.088, 7.501, 9.996], [2.554, 11.102, 7.311], [10.69, 5.064, 7.746], [1.736, 9.53, 8.738], [6.942, 5.052, 5.58], [5.865, 4.726, 7.665], [6.386, 6.798, 8.524], [11.642, 8.981, 5.515], [10.262, 1.006, 6.711], [1.459, 1.242, 6.818], [8.536, 11.456, 3.899], [5.734, 6.189, 10.664], [10.931, 6.624, 2.85], [10.305, 4.57, 3.802], [4.227, 7.322, 7.66], [5.544, 0.989, 9.599], [6.726, 8.641, 11.524], [6.181, 4.554, 0.319], [5.386, 11.118, 0.619], [8.529, 3.434, 10.439], [10.057, 10.779, 5.641], [11.555, 8.853, 7.82], [7.791, 8.183, 7.214], [0.989, 0.591, 3.449], [8.311, 3.974, 2.642], [3.406, 2.321, 6.053], [3.213, 1.252, 3.799], [1.452, 6.69, 4.858], [10.685, 3.355, 9.377], [4.108, 1.007, 11.558], [4.839, 3.872, 2.811], [7.612, 2.708, 0.684], [7.283, 9.59, 3.147], [11.678, 1.421, 8.495], [4.557, 7.097, 4.497], [0.534, 3.784, 4.554], [11.611, 6.84, 8.954], [4.042, 11.009, 4.188], [5.604, 11.51, 5.8], [2.03, 8.307, 3.021], [1.627, 5.385, 1.942], [6.007, 9.294, 6.307], [3.056, 4.712, 6.334], [6.957, 6.038, 2.675], [2.055, 6.569, 9.539], [7.537, 8.005, 4.819]]}}, "structure_relaxed_by_dft": {"cubic_cell_side_angstrom": 11.875, "positions_angstrom": {"C": [[3.125, 5.04, 9.041], [3.992, 5.374, 7.792], [6.621, 10.474, 11.155], [1.901, 6.301, 11.386], [1.547, 8.604, 4.891], [6.407, 6.536, 4.441], [1.533, 9.943, 10.569], [0.516, 4.078, 1.128], [2.336, 1.215, 10.9], [1.553, 9.567, 1.771], [0.051, 9.722, 1.588], [3.194, 5.835, 4.824], [2.933, 8.052, 8.831], [3.96, 7.981, 2.844], [2.615, 6.248, 0.662], [5.111, 7.624, 11.686], [0.908, 6.748, 3.033], [5.39, 5.397, 1.82], [4.451, 8.296, 6.034], [10.439, 0.844, 0.309], [6.464, 11.101, 9.738]], "H": [[9.93, 1.215, 11.299], [11.507, 8.804, 1.167], [3.733, 4.832, 9.936], [10.43, 1.604, 1.091], [7.577, 10.82, 11.581], [1.198, 9.034, 11.074], [2.226, 2.27, 10.621], [8.962, 0.178, 9.885], [11.402, 9.911, 2.532], [4.315, 8.114, 11.113], [2.062, 10.523, 1.941], [1.59, 0.983, 11.664], [0.542, 0.793, 2.068], [11.446, 4.43, 0.705], [11.648, 3.982, 10.349], [10.69, 9.309, 10.705], [2.512, 4.135, 8.896], [1.104, 3.645, 0.311], [11.468, 0.607, 0.045], [2.495, 10.245, 10.999], [9.494, 0.129, 2.862], [0.9, 5.844, 11.462], [9.929, 11.823, 0.664], [0.279, 3.268, 1.822], [0.799, 10.723, 10.765], [2.012, 9.163, 0.867], [0.893, 11.004, 3.776], [11.761, 0.311, 9.513], [2.15, 0.611, 10.01], [5.82, 10.471, 9.106], [11.675, 10.531, 0.905], [3.569, 8.436, 9.643]], "Si": [[8.029, 1.39, 7.259], [2.76, 4.423, 3.637], [9.862, 7.515, 4.808], [8.109, 11.449, 8.818], [9.773, 6.892, 0.811], [4.955, 9.68, 2.528], [8.229, 5.53, 11.413], [6.905, 2.848, 8.786], [0.746, 5.097, 6.437], [7.874, 7.995, 1.566], [9.306, 5.417, 5.822], [7.232, 1.111, 5.055], [11.784, 1.692, 5.135], [9.368, 9.793, 7.697], [4.277, 6.847, 1.312], [4.532, 1.863, 1.817], [3.003, 9.543, 5.64], [4.411, 0.674, 7.519], [10.331, 7.86, 10.633], [6.622, 0.802, 1.882], [6.689, 3.219, 4.179], [8.087, 7.471, 10.04], [2.546, 11.118, 7.337], [10.682, 5.045, 7.727], [1.724, 9.543, 8.768], [6.925, 5.065, 5.596], [5.868, 4.77, 7.707], [6.42, 6.86, 8.485], [11.647, 8.996, 5.542], [10.256, 1.0, 6.72], [1.455, 1.259, 6.81], [8.553, 11.46, 3.878], [5.741, 6.18, 10.639], [10.907, 6.628, 2.875], [10.281, 4.553, 3.78], [4.246, 7.318, 7.674], [5.549, 1.0, 9.607], [6.719, 8.62, 11.521], [6.103, 4.528, 0.3], [5.375, 11.112, 0.603], [8.539, 3.414, 10.434], [10.043, 10.769, 5.656], [11.545, 8.843, 7.843], [7.857, 8.129, 7.13], [0.974, 0.571, 3.469], [8.285, 3.972, 2.607], [3.418, 2.323, 6.049], [3.218, 1.239, 3.797], [1.472, 6.694, 4.89], [10.704, 3.349, 9.378], [4.085, 0.983, 11.544], [4.828, 3.881, 2.82], [7.575, 2.672, 0.668], [7.284, 9.624, 3.094], [11.68, 1.399, 8.503], [4.562, 7.112, 4.498], [0.518, 3.789, 4.545], [11.591, 6.812, 8.949], [4.062, 11.01, 4.196], [5.632, 11.528, 5.811], [2.01, 8.323, 3.05], [1.605, 5.38, 1.95], [6.077, 9.307, 6.283], [3.076, 4.716, 6.341], [6.938, 6.048, 2.665], [2.041, 6.552, 9.546], [7.529, 8.045, 4.754]]}}, "run_times": ["melt and quenches on learned NEPs in LAMMPS, and an anneal on PET-MAD-S 1.6, 6 runs (120 to 125 atoms): 2,994 to 5,372 s each on 4 vCPUs (AMD EPYC, Intel Xeon).", "r²SCAN+rVV10 relaxation in VASP, 6 runs (120 to 125 atoms): 412 to 2,283 s each on 16 vCPUs (AMD EPYC, Intel Xeon).", "r²SCAN response to a field in VASP, 3 runs (121 to 125 atoms): 867 to 3,158 s each on 16 vCPUs (AMD EPYC, Intel Xeon).", "r²SCAN+rVV10 force constants in VASP, 2 runs (125 atoms): 679 to 712 s each on 16 vCPUs (Intel Xeon).", "r²SCAN+rVV10 elastic constants in VASP, 5 runs (120 to 125 atoms): 1,038 to 1,538 s each on 16 vCPUs (AMD EPYC, Intel Xeon).", "HSE06 levels in VASP, 4 runs (121 to 125 atoms): 99 to 148 s each on 16 vCPUs (AMD EPYC).", "r²SCAN optical spectrum in VASP, 4 runs (121 to 125 atoms): 489 to 905 s each on 16 vCPUs (AMD EPYC, Intel Xeon).", "r²SCAN response to a field in VASP, with no result: 49 s on 16 vCPUs (Intel Xeon).", "r²SCAN+rVV10 force constants in VASP, with no result: 399 s on 16 vCPUs (AMD EPYC).", "r²SCAN+rVV10 elastic constants in VASP, with no result: 466 s on 16 vCPUs (AMD EPYC)."]}